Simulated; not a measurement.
{"subject": "Segregation of P in place of Sc to the Σ5 (310)[001] symmetric tilt boundary of Al3Sc (L12)", "series": ["Guests in place of Sc at the Σ5 (310)[001] symmetric tilt boundary of Al3Sc (L12), in which the guest changes", "P in place of Sc at the grain boundaries of Al3Sc (L12), in which the boundary changes"], "method": "Plane-wave PAW r²SCAN, at a cutoff of 330 eV, with no spin–orbit coupling, zero-point energy or entropy. The periodic cell has 176 sites and one guest for every 1.06 nm² of the boundary, 8.2 Å from its images. Its size is fixed, and its second boundary, whose atoms are held, is 14.6 Å away. The learned potential PET-MAD proposed forms at the boundary from 54 starts. r²SCAN relaxed 8 of those forms, mostly the likeliest to be lowest. The perfect crystal, in a cell of 108 sites, was searched likewise. Throughout, the perfect crystal included, the guest replaces one Sc atom. It may prefer another sort of site, which isn't compared here. A guest beside a vacancy wasn't tried, and a large one may lie lower there. Relaxations ran to 0.015 eV/Å, looser than the program's default, on 4 k-points with a Gaussian smearing of 0.25 eV. Each energy is a single point on 19 k-points, at a smearing of 0.15 eV, with a search for lower electronic states, extrapolated to no smearing. In those the program solves a few k-points and interpolates to the rest, which isn't its default, and the search's trials take a coarser mesh. The other cells' meshes are about as dense. The other methods are such single points on r²SCAN's lowest structures, scaled to their own volume of Al3Sc: PBEsol (300 eV, lengths × 0.9961) and RPBE (300 eV, lengths × 1.0128). Neighbours are an element's atoms up to 1.25 times as far as its nearest. A Bader charge is left out where the program warned that the basins are ill-defined. A segregation energy is a form's energy less that of the guest's lowest form in the perfect crystal, so a negative one means that the boundary binds it. Whether the guest would dissolve or precipitate isn't tested.", "known_errors": "In our tests on 6 cases in conducting compounds, twice the area moved the lowest segregation energy by 0.03 eV on average (3% of the mean size, and at most 0.05 eV), and the change in the work of separation by 0.02 eV on average (2% of the mean size, and at most 0.03 eV). Harder searches on other potentials found a form over 0.05 eV lower, in the bulk or at the boundary, in 1 of 20 random cases, and on the faces in 1 of 20. The wider cells were of NiAl, RuAl and TiN, the searches were in those, ZrN and TaN, and neither had a silicide or an antisite.", "lab_check": "Too few measurements could be compared to pass or fail our segregation energies in conducting compounds. Against the only one, a loosely measured free energy in NiAl, r²SCAN bound the guest too strongly, by 438% of the measured size.", "clean_boundary": {"method": "r²SCAN", "crystal": "L12", "sigma": 5, "disorientation_deg": 36.87, "energy_J_m2": 0.948, "excess_volume_A": 0.36, "work_of_separation_J_m2": 2.34, "roomiest_hole_radius_A": 2.33, "roomiest_hole_radius_in_the_bulk_A": 2.04, "repeat_in_coincidence_cells": 1, "found_by": "A search of 14,203 trials on interatomic potentials, ranked by the learned PET-MAD, varied the grains' slide, the boundary's number of atoms and its repeat, at the crystal's composition. r²SCAN relaxed the lowest candidates, and this is the lowest of those that ended soundly, or the simplest that ties with it."}, "in_the_perfect_crystal": [{"form": "in place of Sc", "r²SCAN": {"site_without_the_guest": {"neighbours": "12 Al at a mean 2.89 Å", "Voronoi_volume_A3": 17.1}, "guest_off_that_site_A": 1.06, "guest_to_neighbours_A": {"Al": [2.38, 2.38, 2.38, 2.38], "Sc": [2.99]}, "guest_Voronoi_volume_A3": 16.3, "largest_move_of_the_host_A": 0.13, "guest_Bader_charge_e": -2.54}}], "at_the_boundary": [{"form": "in place of Sc, 2.4 Å from the plane", "such_places_per_nm2": 1.89, "r²SCAN": {"site_without_the_guest": {"neighbours": "11 Al at a mean 2.95 Å and 6 Sc at a mean 4.00 Å", "Voronoi_volume_A3": 19.0}, "guest_off_that_site_A": 1.38, "guest_to_neighbours_A": {"Al": [2.4, 2.4, 2.45, 2.8, 2.81], "Sc": [2.62, 2.83]}, "guest_Voronoi_volume_A3": 16.9, "largest_move_of_the_host_A": 0.21, "guest_Bader_charge_e": -2.38, "segregation_energy_eV": -1.59}}, {"form": "in place of Sc, 1.5 Å from the plane", "such_places_per_nm2": 1.89, "r²SCAN": {"site_without_the_guest": {"neighbours": "12 Al at a mean 3.08 Å and 4 Sc at a mean 3.75 Å", "Voronoi_volume_A3": 20.9}, "guest_off_that_site_A": 1.06, "guest_to_neighbours_A": {"Al": [2.41, 2.64, 2.66, 2.7, 2.85, 2.89, 2.95], "Sc": [2.58, 2.76]}, "guest_Voronoi_volume_A3": 16.3, "largest_move_of_the_host_A": 1.38, "segregation_energy_eV": -1.57}}, {"form": "in place of Sc, 2.9 Å from the plane", "such_places_per_nm2": 1.89, "r²SCAN": {"site_without_the_guest": {"neighbours": "11 Al at a mean 2.87 Å and 6 Sc at a mean 3.97 Å", "Voronoi_volume_A3": 17.4}, "guest_off_that_site_A": 1.36, "guest_to_neighbours_A": {"Al": [2.4, 2.4, 2.45, 2.86, 2.87], "Sc": [2.58, 2.86]}, "guest_Voronoi_volume_A3": 16.9, "largest_move_of_the_host_A": 0.22, "guest_Bader_charge_e": -2.34, "segregation_energy_eV": -1.13}}, {"form": "in place of Sc, 1.6 Å from the plane", "such_places_per_nm2": 1.89, "r²SCAN": {"site_without_the_guest": {"neighbours": "10 Al at a mean 2.88 Å and 6 Sc at a mean 3.87 Å", "Voronoi_volume_A3": 18.3}, "guest_off_that_site_A": 1.28, "guest_to_neighbours_A": {"Al": [2.39, 2.45, 2.51, 2.65, 2.89], "Sc": [2.63, 2.84]}, "guest_Voronoi_volume_A3": 17.2, "largest_move_of_the_host_A": 0.24, "segregation_energy_eV": -1.07}}, {"form": "in place of Sc, 0.3 Å from the plane (the roomiest site)", "such_places_per_nm2": 1.89, "r²SCAN": {"site_without_the_guest": {"neighbours": "12 Al at a mean 3.08 Å and 5 Sc at a mean 3.83 Å", "Voronoi_volume_A3": 20.9}, "guest_off_that_site_A": 1.14, "guest_to_neighbours_A": {"Al": [2.55, 2.63, 2.64, 2.71], "Sc": [2.63, 2.63]}, "guest_Voronoi_volume_A3": 19.1, "largest_move_of_the_host_A": 0.26, "segregation_energy_eV": -0.83}}, {"form": "in place of Sc, 3.0 Å from the plane (the tightest site)", "such_places_per_nm2": 1.89, "r²SCAN": {"site_without_the_guest": {"neighbours": "12 Al at a mean 2.91 Å", "Voronoi_volume_A3": 17.4}, "guest_off_that_site_A": 1.09, "guest_to_neighbours_A": {"Al": [2.34, 2.41, 2.41, 2.46, 2.93], "Sc": [2.94]}, "guest_Voronoi_volume_A3": 16.7, "largest_move_of_the_host_A": 0.23, "segregation_energy_eV": -0.16}}], "lowest_form": {"segregation_energy_eV": {"r²SCAN": -1.59, "PBEsol": -1.48, "RPBE": -1.36}, "agreement": "The methods agree on the sign. In r²SCAN, PBEsol and RPBE the boundary binds the guest. They span 0.23 eV, or 14% of the largest."}, "cohesion": {"method": "The cell is parted at the weakest cut that was found for the clean boundary (others may be as weak) by 13 Å of vacuum, with a dipole correction, and relaxed. The change in the work of separation is the guest's energy on the faces less that in its lowest form at the boundary (Rice and Wang's measure), so a positive one strengthens it and a negative one embrittles it. This is ideal brittle parting, with no plasticity, and it matters only as far as the guest gathers there. r²SCAN relaxed 6 of the potential's forms on the faces.", "lab_check": "Too few measurements could be compared to pass or fail our changes to cohesion in conducting compounds. r²SCAN had the right sign for 0 of 2 guests that mechanical tests find to strengthen NiAl's boundaries, or for 2 of 2 with the guest left where the cut finds it. No other compound was checked.", "with_the_guest_in_its_lowest_form_on_or_just_under_either_face": {"form": "0.3 Å beyond the outermost plane of a face that ends in Al and Sc, with one Sc site left empty 1.7 Å away", "r²SCAN": {"site_without_the_guest": {"neighbours": "8 Al at a mean 2.99 Å"}, "guest_off_that_site_A": 1.73, "guest_to_neighbours_A": {"Al": [2.38, 2.4, 2.6], "Sc": [2.55]}, "largest_move_of_the_host_A": 0.15, "guest_Bader_charge_e": -2.03, "change_in_work_function_eV": 0.27, "segregation_energy_eV": -2.63}, "change_in_work_of_separation_eV_per_guest": {"r²SCAN": -1.04, "PBEsol": -0.8, "RPBE": -0.93}, "at_this_coverage": {"r²SCAN": {"J_m2": -0.16, "percent_of_the_clean_work": -6.7}}, "agreement": "The methods agree on the sign. In r²SCAN, PBEsol and RPBE it lowers the work of separation of the boundary. They span 0.24 eV, or 23% of the largest."}, "with_the_guest_left_where_that_cut_finds_it": {"form": "0.7 Å beyond the outermost plane of a face that ends in Al and Sc, with one Sc site left empty on the other face", "r²SCAN": {"site_without_the_guest": {"neighbours": "8 Al at a mean 2.90 Å"}, "guest_to_neighbours_A": {"Al": [2.41, 2.41, 2.44], "Sc": [2.7]}, "largest_move_of_the_host_A": 0.24, "guest_Bader_charge_e": -2.05, "change_in_work_function_eV": 0.1, "segregation_energy_eV": -1.89}, "change_in_work_of_separation_eV_per_guest": {"r²SCAN": -0.3, "PBEsol": -0.19, "RPBE": -0.31}, "at_this_coverage": {"r²SCAN": {"J_m2": -0.05, "percent_of_the_clean_work": -1.9}}, "agreement": "The methods agree on the sign. In r²SCAN, PBEsol and RPBE it lowers the work of this parting, which isn't the easiest. They span 0.12 eV, or 39% of the largest."}}, "structure": {"about": "The lowest form at the boundary, relaxed in r²SCAN, in Å, from the guest outwards. The boundary is normal to z.", "cell": [[8.173, 0.0, 0.0], [4.087, 12.923, 0.0], [0.0, 0.0, 29.149]], "atoms": "P 0.00 0.00 0.00; Al -2.25 0.73 -0.40; Al 2.25 0.73 -0.40; Al 0.00 -0.09 -2.45; Sc 0.00 1.60 2.07; Al -1.91 -0.68 1.94; Al 1.92 -0.68 1.94; Sc 0.00 2.55 -1.22; Al -2.02 -1.93 -1.78; Al 2.02 -1.93 -1.78; Al -1.94 -3.23 0.56; Al 1.94 -3.23 0.56; Al 0.00 -1.13 3.73; Al -2.08 3.33 0.66; Al 2.08 3.33 0.67; Al 0.00 -3.87 -1.14; Al -2.04 1.92 -3.11; Al 2.04 1.92 -3.11; Sc -4.09 -1.38 0.23; Sc 0.00 -2.61 -3.76; Al -4.09 -0.04 -2.44; Sc 4.09 1.46 2.00; Al -2.06 0.78 4.26; Al 2.06 0.78 4.27; Al -2.03 -3.14 3.11; Al 2.04 -3.14 3.11; Al -2.05 -0.66 -4.40; Al 2.05 -0.66 -4.40; Sc 4.09 2.65 -1.28; Al 0.00 5.10 0.19; Al -2.07 3.34 3.31; Al 2.07 3.34 3.31; Sc 0.00 1.29 -5.04; Al -2.03 4.55 -1.84; Al 2.03 4.55 -1.84; Al 0.00 3.87 -3.77; Sc 0.00 -5.16 1.67; Al -4.08 -1.13 3.61; Al 0.00 2.61 4.93; Al -4.09 -3.92 -1.11; Al -2.04 -4.53 -3.08; Al 2.05 -4.52 -3.08; Sc -4.09 -2.61 -3.75; Al -2.03 -5.81 -0.48; Al 2.03 -5.81 -0.48; Al 0.00 -3.78 4.89; Al 0.00 0.10 6.28; Sc -2.05 -1.83 5.68; Sc 2.06 -1.83 5.68; Al -2.05 5.74 1.89; Al 2.05 5.74 1.89; Al 0.00 5.25 3.66; Al 0.00 -1.29 -6.33; Al 4.09 5.15 0.17; Sc 4.09 1.28 -5.03; Sc -4.09 -5.13 1.65; Al 4.09 3.89 -3.79; Al -2.05 -3.23 -5.68; Al 2.05 -3.23 -5.69; Al -2.04 3.22 -5.71; Al 2.05 3.22 -5.71; Sc 0.00 6.46 -2.45; Al 4.09 2.60 4.95; Al 0.00 -5.18 -5.04; Al -2.04 0.64 -7.00; Al 2.05 0.64 -7.00; Al -4.08 -3.76 4.86; Sc -2.05 -5.73 4.39; Al 4.09 0.10 6.29; Sc 2.05 -5.73 4.39; Sc -2.04 2.02 6.97; Sc 2.04 2.02 6.97; Al -2.04 5.82 -4.41; Al 2.04 5.82 -4.41; Al -2.04 4.62 5.69; Al 2.05 4.62 5.69; Al 4.09 5.28 3.69; Al -4.08 -1.30 -6.34; Al 0.00 -2.48 7.60; Sc 4.09 6.45 -2.47; Al 0.00 2.57 -7.66; Sc 0.00 5.16 -6.36; Al -4.09 -5.18 -5.04; Al -2.04 -4.42 6.94; Al 2.05 -4.42 6.94; Al -2.04 -0.54 8.26; Al 2.05 -0.54 8.26; Sc 0.00 -3.86 -7.60; Al 0.00 3.97 7.59; Al -2.04 -1.95 -8.30; Al 2.05 -1.95 -8.30; Sc 0.00 -0.02 -8.93; Al 0.00 -6.37 6.29; Al -4.08 -2.48 7.60; Al 0.00 1.39 8.91; Al 4.09 2.57 -7.66; Sc 4.09 5.17 -6.36; Al -2.04 -5.81 -7.00; Al 2.05 -5.81 -7.00; Sc -4.08 -3.86 -7.61; Al 4.09 3.97 7.59; Al -2.04 4.53 -8.30; Al 2.04 4.53 -8.30; Sc -4.08 -0.02 -8.94; Al -4.08 -6.37 6.29; Al 4.09 1.39 8.90; Al -2.04 1.93 -9.71; Al 2.04 1.93 -9.72; Al 0.00 -5.06 8.88; Al 0.00 -1.18 10.18; Sc -2.04 -3.12 9.55; Sc 2.05 -3.12 9.55; Al -2.04 3.33 9.54; Al 2.05 3.33 9.54; Sc -2.04 5.91 8.22; Sc 2.05 5.91 8.23; Al 0.00 -2.67 -10.28; Al -2.04 -4.46 -9.64; Al 2.04 -4.46 -9.64; Sc 0.00 3.89 -10.20; Al 0.00 -6.46 -8.89; Al -4.08 -5.06 8.88; Al -4.08 -1.18 10.18; Sc -2.04 0.75 10.86; Sc 2.05 0.75 10.86; Al -2.04 -0.71 -10.94; Al 2.05 -0.71 -10.94; Al -4.08 -2.67 -10.28; Al 0.00 5.27 10.17; Al 0.00 1.30 -11.49; Sc 4.09 3.89 -10.20; Al -4.08 -6.46 -8.89; Al 0.00 2.69 11.50; Al 0.00 -3.75 11.48; Al 4.09 5.27 10.17; Al 4.09 1.30 -11.49; Al -2.04 -5.71 10.81; Al 2.05 -5.71 10.81; Al 0.00 -5.20 -11.28; Al -2.04 -1.82 12.18; Al 2.05 -1.82 12.18; Al 4.09 2.69 11.50; Al -2.04 5.82 -10.91; Al 2.05 5.82 -10.91; Al 0.00 -1.26 -12.53; Al -4.08 -3.75 11.48; Al 0.00 0.08 12.80; Al -4.08 -5.20 -11.28; Sc -2.04 4.65 12.11; Sc 2.05 4.65 12.11; Sc -2.04 -3.40 -12.57; Sc 2.05 -3.40 -12.57; Al -4.08 -1.26 -12.53; Al 4.09 0.07 12.80; Sc -2.04 3.31 -12.92; Sc 2.05 3.31 -12.92; Al -2.04 2.10 13.45; Al 2.05 2.10 13.45; Al 0.00 5.35 -12.69; Al 0.00 1.50 -14.03; Sc -2.04 -4.42 13.34; Sc 2.05 -4.42 13.34; Al 0.00 -6.36 12.74; Al 4.09 5.35 -12.69; Al 0.00 -2.52 14.20; Sc -2.04 -0.48 -14.35; Sc 2.05 -0.48 -14.35; Al 0.00 4.02 14.08; Al 4.09 1.50 -14.03; Al -4.08 -6.36 12.74; Al 0.00 -5.12 -13.93; Al -4.08 -2.52 14.20; Al 4.09 4.02 14.08; Al -4.08 -5.12 -13.93; Al -2.04 5.99 -14.40; Al 2.05 5.99 -14.40"}, "run_times": ["relaxations with the learned potential PET-MAD, which propose the guest's sites, 3 runs (108 to 176 atoms): 86 to 452 s each on 16 vCPUs (AMD EPYC, Intel Xeon).", "r²SCAN relaxation, 21 runs (108 to 176 atoms): 29 to 561 s each on 8 vCPUs (AMD EPYC, Intel Xeon).", "r²SCAN single point, with a search for lower electronic states, in the DFT code, 2 runs (108 atoms): 178 to 216 s each on 8 vCPUs (AMD EPYC).", "PBEsol stresses of the perfect crystal, for its lattice, in the DFT code (4 atoms): 5 s on 16 vCPUs (AMD EPYC).", "PBEsol single point, with a search for lower electronic states, in the DFT code, 2 runs (108 atoms): 68 to 84 s each on 8 vCPUs (AMD EPYC).", "RPBE stresses of the perfect crystal, for its lattice, in the DFT code (4 atoms): 5 s on 16 vCPUs (AMD EPYC).", "RPBE single point, with a search for lower electronic states, in the DFT code, 2 runs (108 atoms): 93 to 97 s each on 8 vCPUs (AMD EPYC).", "r²SCAN single point, with a search for lower electronic states, in the DFT code, 4 runs (176 atoms): 31 to 46 s each on one H200.", "r²SCAN single point, with a search for lower electronic states, in the DFT code, 6 runs (176 atoms): 362 to 674 s each on 16 vCPUs (AMD EPYC, Intel Xeon).", "PBEsol single point, with a search for lower electronic states, in the DFT code (176 atoms): 240 s on 16 vCPUs (AMD EPYC).", "PBEsol single point, with a search for lower electronic states, in the DFT code (176 atoms): 21 s on one H100.", "RPBE single point, with a search for lower electronic states, in the DFT code (176 atoms): 188 s on 16 vCPUs (AMD EPYC).", "RPBE single point, with a search for lower electronic states, in the DFT code (176 atoms): 24 s on one H100.", "PBEsol single point, with a search for lower electronic states, in the DFT code, 3 runs (176 atoms): 21 to 23 s each on one H200.", "RPBE single point, with a search for lower electronic states, in the DFT code, 3 runs (176 atoms): 22 to 24 s each on one H200."]}